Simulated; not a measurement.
{"formula": "C11H16BrClNOPt", "space_group": "P-1", "property": "electric field gradients and quadrupole couplings", "method": {"name": "r²SCAN+rVV10", "program": "dft", "known_error": "In our tests on 74 crystals, 83 quadrupole couplings of various elements lay typically 10% from the measured ones, and within 25% four times in five, though small ones can be far off."}, "notes": ["The gradients are for atoms at rest. Vzz is the tensor's principal value of largest size. A coupling is the size of eQVzz/h, for the isotope's tabulated quadrupole moment Q (Stone, IAEA, INDC(NDS)-0833, 2021). A site's number counts its element's sites in the structure's order.", "Spin–orbit coupling is left out, which can move the gradients at and beside Pt. In our tests it moved some heavy elements' by next to nothing, and Bi's in Bi₂Se₃ by over half.", "Our tests had no ²H, and no ¹⁴N in a molecule. Where water or a CH₃, NH₃ or NH₄ group turns, a measured coupling is an average, and can be far smaller.", "The remaining notes are on the crystal's structure and ground state.", "In a crystal of molecules, the gap in r²SCAN+rVV10 was typically 35 to 45% narrower than by G₀W₀ in our tests.", "With spin–orbit coupling a gap in r²SCAN+rVV10 is usually too narrow, so it needn't be nearer the real one than the gap without."], "caution": "Some of these results are doubtful; see the notes after them.", "structure": {"cell": {"a": 8.252, "b": 8.35, "c": 10.678, "alpha": 102.68, "beta": 92.36, "gamma": 114.28}, "sites": [["N", "2i", 0.2192, 0.0844, 0.343], ["H", "2i", 0.0439, 0.7091, 0.5598], ["H", "2i", 0.0679, 0.7101, 0.7966], ["H", "2i", 0.1027, 0.1556, 0.062], ["H", "2i", 0.1437, 0.1599, 0.5204], ["H", "2i", 0.1345, 0.517, 0.9196], ["H", "2i", 0.1524, 0.224, 0.8659], ["H", "2i", 0.1851, 0.4761, 0.0682], ["H", "2i", 0.2342, 0.5739, 0.5288], ["H", "2i", 0.2783, 0.4198, 0.721], ["H", "2i", 0.3068, 0.1225, 0.6783], ["H", "2i", 0.3387, 0.769, 0.6634], ["H", "2i", 0.3563, 0.6295, 1.0038], ["H", "2i", 0.3624, 0.3175, 0.9648], ["H", "2i", 0.4447, 0.623, 0.6119], ["H", "2i", 0.4903, 0.5284, 0.819], ["H", "2i", 0.4752, 0.7581, 0.2293], ["Pt", "2i", 0.3514, 0.9473, 0.4251], ["C", "2i", 0.0117, 0.2318, 0.2428], ["C", "2i", 0.0244, 0.2333, 0.3731], ["C", "2i", 0.1057, 0.1576, 0.1636], ["C", "2i", 0.1293, 0.1598, 0.4192], ["C", "2i", 0.207, 0.086, 0.2184], ["C", "2i", 0.2355, 0.5004, 0.9779], ["C", "2i", 0.2774, 0.3487, 0.9016], ["C", "2i", 0.3624, 0.6848, 0.5795], ["C", "2i", 0.3694, 0.399, 0.7861], ["C", "2i", 0.4224, 0.2563, 0.712], ["C", "2i", 0.4546, 0.7936, 0.4872], ["O", "2i", 0.4959, 0.3155, 0.6015], ["Br", "2i", 0.3343, 0.9844, 0.1095], ["Cl", "2i", 0.0947, 0.6796, 0.3138]], "relaxed_in": "r²SCAN+rVV10", "starting_structure": "a measured one from the Crystallography Open Database"}, "values": {"sites": {"N": {"Vzz_1e21_V_per_m2": -5.05, "asymmetry": 0.21, "isotope": "14N", "quadrupole_coupling_size_MHz": 2.5, "highest_NQR_line_MHz": 2.01}, "H1": {"Vzz_1e21_V_per_m2": 2.81, "asymmetry": 0.05, "isotope": "2H", "quadrupole_coupling_size_MHz": 0.195, "highest_NQR_line_MHz": 0.148}, "H2": {"Vzz_1e21_V_per_m2": 2.85, "asymmetry": 0.05, "isotope": "2H", "quadrupole_coupling_size_MHz": 0.197, "highest_NQR_line_MHz": 0.15}, "H3": {"Vzz_1e21_V_per_m2": 2.88, "asymmetry": 0.06, "isotope": "2H", "quadrupole_coupling_size_MHz": 0.199, "highest_NQR_line_MHz": 0.152}, "H4": {"Vzz_1e21_V_per_m2": 2.84, "asymmetry": 0.07, "isotope": "2H", "quadrupole_coupling_size_MHz": 0.196, "highest_NQR_line_MHz": 0.151}, "H5": {"Vzz_1e21_V_per_m2": 2.8, "asymmetry": 0.02, "isotope": "2H", "quadrupole_coupling_size_MHz": 0.194, "highest_NQR_line_MHz": 0.146}, "H6": {"Vzz_1e21_V_per_m2": 2.72, "asymmetry": 0.03, "isotope": "2H", "quadrupole_coupling_size_MHz": 0.188, "highest_NQR_line_MHz": 0.143}, "H7": {"Vzz_1e21_V_per_m2": 2.8, "asymmetry": 0.02, "isotope": "2H", "quadrupole_coupling_size_MHz": 0.193, "highest_NQR_line_MHz": 0.146}, "H8": {"Vzz_1e21_V_per_m2": 2.77, "asymmetry": 0.01, "isotope": "2H", "quadrupole_coupling_size_MHz": 0.191, "highest_NQR_line_MHz": 0.144}, "H9": {"Vzz_1e21_V_per_m2": 2.7, "asymmetry": 0.03, "isotope": "2H", "quadrupole_coupling_size_MHz": 0.186, "highest_NQR_line_MHz": 0.141}, "H10": {"Vzz_1e21_V_per_m2": 2.61, "asymmetry": 0.07, "isotope": "2H", "quadrupole_coupling_size_MHz": 0.18, "highest_NQR_line_MHz": 0.138}, "H11": {"Vzz_1e21_V_per_m2": 2.85, "asymmetry": 0.03, "isotope": "2H", "quadrupole_coupling_size_MHz": 0.197, "highest_NQR_line_MHz": 0.149}, "H12": {"Vzz_1e21_V_per_m2": 2.83, "asymmetry": 0.03, "isotope": "2H", "quadrupole_coupling_size_MHz": 0.195, "highest_NQR_line_MHz": 0.148}, "H13": {"Vzz_1e21_V_per_m2": 2.73, "asymmetry": 0.03, "isotope": "2H", "quadrupole_coupling_size_MHz": 0.189, "highest_NQR_line_MHz": 0.143}, "H14": {"Vzz_1e21_V_per_m2": 2.75, "asymmetry": 0.03, "isotope": "2H", "quadrupole_coupling_size_MHz": 0.19, "highest_NQR_line_MHz": 0.144}, "H15": {"Vzz_1e21_V_per_m2": 2.72, "asymmetry": 0.02, "isotope": "2H", "quadrupole_coupling_size_MHz": 0.188, "highest_NQR_line_MHz": 0.142}, "H16": {"Vzz_1e21_V_per_m2": 2.65, "asymmetry": 0.07, "isotope": "2H", "quadrupole_coupling_size_MHz": 0.183, "highest_NQR_line_MHz": 0.14}, "Pt": {"Vzz_1e21_V_per_m2": null}, "C1": {"Vzz_1e21_V_per_m2": 4.03, "asymmetry": 0.07}, "C2": {"Vzz_1e21_V_per_m2": 3.29, "asymmetry": 0.17}, "C3": {"Vzz_1e21_V_per_m2": 2.51, "asymmetry": 0.4}, "C4": {"Vzz_1e21_V_per_m2": -3.11, "asymmetry": 0.83}, "C5": {"Vzz_1e21_V_per_m2": -2.5, "asymmetry": 0.53}, "C6": {"Vzz_1e21_V_per_m2": 0.63, "asymmetry": 0.41}, "C7": {"Vzz_1e21_V_per_m2": -0.4, "asymmetry": 0.7}, "C8": {"Vzz_1e21_V_per_m2": 0.81, "asymmetry": 0.14}, "C9": {"Vzz_1e21_V_per_m2": -0.6, "asymmetry": 0.48}, "C10": {"Vzz_1e21_V_per_m2": 4.51, "asymmetry": 0.1}, "C11": {"Vzz_1e21_V_per_m2": -3.24, "asymmetry": 0.15}, "O": {"Vzz_1e21_V_per_m2": 16.1, "asymmetry": 0.6, "isotope": "17O", "quadrupole_coupling_size_MHz": 9.94, "highest_NQR_line_MHz": 2.81}, "Br": {"Vzz_1e21_V_per_m2": 76.1, "asymmetry": 0.12, "isotope": "79Br", "quadrupole_coupling_size_MHz": 568, "highest_NQR_line_MHz": 285}, "Cl": {"Vzz_1e21_V_per_m2": 17.2, "asymmetry": 0.1, "Vzz_axis": "towards a neighbouring Pt", "isotope": "35Cl", "quadrupole_coupling_size_MHz": 34.0, "highest_NQR_line_MHz": 17.0}}}, "ground_state": {"method": "r²SCAN+rVV10", "program": "dft", "energy_above_hull_meV_per_atom": 197, "magnetic_order": "none"}, "notes_on_the_results": {"notes": ["In 10²¹ V/m², Vzz comes out as +9.51 (asymmetry 0.32) at Pt. That isn't given as a value, since it's what is left of large parts that cancel, on which our codes have disagreed.", "By Löwdin's projections, Cl's p orbital along the axis of Vzz holds 1.67 electrons, and the two across it 1.95 each on average. These counts move charge from anions to cations, so they compare only between sites with like neighbours, and to about 0.03 electron. In our tests such counts followed large changes of a gradient, but not always those of about 10%.", "Where the asymmetry is near 1, Vzz's sign and axis say little."]}, "run_times": {"this_property": ["r²SCAN+rVV10 single point with electric field gradients (64 atoms, 60 k-points): 27 s on 16 vCPUs (AMD EPYC).", "r²SCAN+rVV10 single point (64 atoms, 60 k-points): 42 s on 16 vCPUs (AMD EPYC).", "Together these used 18 vCPU-minutes."]}}